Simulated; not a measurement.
{"property": "energy of a planar fault", "host": "Rh", "host_structure": "fcc", "fault": "coherent twin boundary on (1 1 1)", "condition": "+2% of biaxial strain", "series": ["The coherent twin boundary on (1 1 1) in fcc Rh, by biaxial strain"], "definition": "The energy is the excess over the perfect crystal, for each unit of the fault's area. The strain lies in the fault's plane, and the crystal is free along the normal.", "method": "r²SCAN, with plane waves and PAW, in a periodic cell of 16 atoms with no vacuum, and two boundaries in its 35 Å. The stacking defines the structure, so none was searched for. The atoms and the cell relaxed along the normal, keeping the threefold symmetry. The plane waves faded out smoothly about a cutoff of 450 eV, with Gaussian smearing of 0.2 eV, and energies are taken to zero width. It was relaxed on 22×22×2 k-points, and its energy is on 40×40×4. The DFT code's search for lower electronic states ran on each final structure, and included magnetic ones. PBEsol, RPBE and LDA repeated it as single points on r²SCAN's structures, at 360, 360 and 360 eV. The structures were scaled by 0.995 for PBEsol, 1.014 for RPBE and 0.988 for LDA, which brings the pure host to that functional's own volume. There is no spin–orbit coupling, and no vibration or temperature. Neighbours are listed out to 3.28 Å, or to 1.22 times the nearest one's distance if that is more.", "known_errors": "Against measured intrinsic faults in eight fcc metals, three of them from compilations, the median error was 7% (11 mJ/m²) in r²SCAN, 9% in PBEsol and 21% in RPBE. Other stackings weren't checked, nor any hcp metal but Co. Cells half as long again moved 14 faults' energies by 1.2 mJ/m² (0.5%) on average, and at most by 9 (2.5%). A metal's expansion is an estimate, corrected by the finer mesh's stress and a guessed stiffness, and can differ by 0.05 Å from its relaxed structure's. The effect of strain or of carriers hasn't been checked against measurements.", "fault_energy_mJ_per_m2": {"r2SCAN": 97.2, "PBEsol": 85.3, "RPBE": 73.7, "LDA": 89.6}, "agreement": "The methods agree on the sign. They span 23.5, or 27% of their mean size.", "at_the_fault_r2SCAN": {"energy_for_each_cell_of_the_plane_meV": 39.5, "area_of_that_cell_ang2": 6.51, "on_the_coarser_mesh_mJ_per_m2": 97.3, "expansion_along_the_normal_ang": -0.01, "layers_by_cubic_or_hexagonal_stacking": "cccchccccccchccc", "nearest_inequivalent_atoms": [{"element": "Rh", "height_ang": -4.34, "stacking": "cubic", "neighbours_ang": "3 Rh at 2.681, 3 Rh at 2.688, 6 Rh at 2.742", "bader_charge_e": 0.0}, {"element": "Rh", "height_ang": -2.17, "stacking": "cubic", "neighbours_ang": "3 Rh at 2.681, 3 Rh at 2.687, 6 Rh at 2.742", "bader_charge_e": 0.01}, {"element": "Rh", "height_ang": 0.0, "stacking": "hexagonal", "neighbours_ang": "6 Rh at 2.687, 6 Rh at 2.742", "bader_charge_e": -0.01}]}, "perfect_crystal_r2SCAN": {"space_group": "Fm-3m (225)", "unstrained_cell_to_which_the_indices_refer": {"a_ang": 3.801, "b_ang": 3.801, "c_ang": 3.801, "alpha": 90.0, "beta": 90.0, "gamma": 90.0}, "bulk_modulus_at_fixed_shape_and_sites_GPa": 281, "stress_xx_yy_zz_GPa_tension_positive": [10.7, 10.7, 0.0], "atoms": [{"element": "Rh", "neighbours_ang": "6 Rh at 2.687, 6 Rh at 2.742", "bader_charge_e": 0.0}]}, "structure_r2SCAN": {"space_group": "P6_3/mmc (194)", "cell_ang": [[2.742, 0.0, 0.0], [1.371, 2.374, 0.0], [0.0, 0.0, 34.718]], "atoms_ang": ["Rh 0.000 0.000 0.007", "Rh 2.742 1.583 2.178", "Rh 1.371 0.791 4.351", "Rh 0.000 0.000 6.515", "Rh 2.742 1.583 8.686", "Rh 0.000 0.000 10.858", "Rh 1.371 0.791 13.022", "Rh 2.742 1.583 15.194", "Rh 0.000 0.000 17.366", "Rh 1.371 0.791 19.538", "Rh 2.742 1.583 21.710", "Rh 0.000 0.000 23.874", "Rh 1.371 0.791 26.046", "Rh 0.000 0.000 28.217", "Rh 2.742 1.583 30.381", "Rh 1.371 0.791 32.554"]}, "run_times": ["r²SCAN relaxation of the perfect crystal, in the DFT code (1 atoms): 13 s on 8 vCPUs (AMD EPYC).", "r²SCAN relaxation of a fault, with single points of it and of the perfect crystal, in the DFT code (16 atoms): 614 s on 16 vCPUs (AMD EPYC).", "PBEsol search for the perfect crystal's volume, in the DFT code (1 atoms): 7 s on 8 vCPUs (AMD EPYC).", "PBEsol single points on r²SCAN's structures, in the DFT code (16 atoms): 146 s on 16 vCPUs (AMD EPYC).", "RPBE search for the perfect crystal's volume, in the DFT code (1 atoms): 8 s on 8 vCPUs (AMD EPYC).", "RPBE single points on r²SCAN's structures, in the DFT code (16 atoms): 164 s on 16 vCPUs (AMD EPYC).", "LDA search for the perfect crystal's volume, in the DFT code (1 atoms): 5 s on 8 vCPUs (AMD EPYC).", "LDA single points on r²SCAN's structures, in the DFT code (16 atoms): 143 s on 16 vCPUs (AMD EPYC)."]}